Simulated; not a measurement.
{"formula": "C12H16Cl2N4Ni", "space_group": "P2_1/c", "property": "Bader charges", "method": {"name": "r²SCAN+rVV10, with Bader's analysis of the density", "program": "our DFT code", "known_error": "In our tests on over 100 crystals, our DFT code's and VASP's mean charges of an element differed by 0.01 e in the median, and by about 0.3 e at most, in perchlorates, where our DFT code's match a calculation with all the electrons."}, "notes": ["Sites are numbered by element in the order of the structure's list, and are given only where an element's atoms differ by 0.05 e or more.", "A Bader charge is not an oxidation state: in a salt it's usually smaller, and in an alloy it also counts how the atoms share the space.", "Our own script averages the atoms' charges, and gives any maximum of the density on a bond between two like atoms of a non-metal or metalloid to those atoms.", "The remaining notes are on the crystal's structure and ground state.", "Without a U, the gap in r²SCAN+rVV10 of a compound with moments on an open d shell can be several times too narrow.", "r²SCAN+rVV10 can choose the wrong magnetic order, or give one to a crystal that really has none."], "caution": "The crystal's structure or ground state is in some doubt; see the notes after the results.", "values": {"mean_charges_e": {"N": -1.18, "H": 0.24, "Ni": 1.15, "C": 0.09, "Cl": -0.72}, "charges_of_unlike_sites_e": {"H1": 0.45, "H2": 0.45, "H3": 0.42, "H4": 0.42, "H5": 0.05, "H6": 0.05, "H7": 0.04, "H8": 0.06, "C1": 0.37, "C2": 0.36, "C3": -0.03, "C4": -0.05, "C5": -0.05, "C6": -0.04}, "mean_basin_volumes_Å3": {"N": 12.7, "H": 5.2, "Ni": 9.5, "C": 10.8, "Cl": 31.8}}, "structure": {"cell": {"a": 11.371, "b": 5.626, "c": 11.797, "beta": 114.54}, "sites": [["N", "4e", 0.1425, 0.1445, 0.1604], ["N", "4e", 0.159, 0.6772, 0.497], ["H", "4e", 0.1119, 0.1926, 0.2277], ["H", "4e", 0.1367, 0.6596, 0.9546], ["H", "4e", 0.1686, 0.2954, 0.1291], ["H", "4e", 0.1865, 0.5668, 0.444], ["H", "4e", 0.3146, 0.0813, 0.3974], ["H", "4e", 0.3453, 0.0116, 0.601], ["H", "4e", 0.473, 0.7492, 0.4754], ["H", "4e", 0.4876, 0.0484, 0.8248], ["Ni", "2a", 0, 0, 0], ["C", "4e", 0.2439, 0.5273, 0.7076], ["C", "4e", 0.2519, 0.695, 0.6232], ["C", "4e", 0.3244, 0.5476, 0.8335], ["C", "4e", 0.34, 0.619, 0.1664], ["C", "4e", 0.4118, 0.7649, 0.3765], ["C", "4e", 0.4198, 0.598, 0.293], ["Cl", "4e", 0.0402, 0.1847, 0.3784]], "relaxed_in": "r²SCAN+rVV10", "starting_structure": "a measured one from the Crystallography Open Database"}, "ground_state": {"method": "r²SCAN+rVV10", "program": "our DFT code", "energy_above_hull_meV_per_atom": 139, "magnetic_order": "ferromagnetic", "kind_of_order_is_decided_in_this_method": false}, "notes_on_the_results": {"notes": ["The basins leave out 2% of the cell, where the density is under 0.001 electrons per bohr³.", "The remaining notes are on the crystal's structure and ground state.", "Its volume ends 6% smaller than in the measured structure from which it began. The calculation leaves out thermal and zero-point expansion.", "The magnetic order is undecided, since the lowest states are too close to rank with confidence.", "The gap depends on the order: in r²SCAN+rVV10 and on the same k-points, another state, with opposed spins and no net moment, has a gap that is 0.07 eV wider."]}, "run_times": {"this_property": ["Our DFT code, r²SCAN+rVV10 single point with Bader charges (70 atoms, 60 k-points, spin-polarised): 82 s on 16 vCPUs (AMD EPYC)."]}}